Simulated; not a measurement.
{"formula": "Ca2ScNi9", "space_group": "R-3m", "property": "electric field gradients and quadrupole couplings", "method": {"name": "r²SCAN", "program": "our DFT code", "known_error": "In our tests on 74 crystals, none a known magnet or with a U, 83 quadrupole couplings lay typically 10% from the measured ones, but small ones can be far off, and in four salts with nearly degenerate d orbitals Fe's Mössbauer splittings were mostly 1.6 to 3 times too large."}, "notes": ["The gradients are for atoms at rest. Vzz is the tensor's principal value of largest size. A coupling is the size of eQVzz/h, for the isotope's tabulated quadrupole moment Q (Stone, IAEA, INDC(NDS)-0833, 2021). A site's number counts its element's sites in the structure's order.", "The gradients are those of the magnetic state, whose order, uneven filling of the orbitals or slight distortion can give a site a gradient or an asymmetry that the structure's symmetry forbids. Where it makes a site's atoms differ, the largest is given. An NQR line leaves out the hyperfine field of that order, which would split it."], "caution": "Some of these results are doubtful; see the notes after them.", "values": {"sites": {"Ca": {"Vzz_1e21_V_per_m2": -0.49, "asymmetry": 0.0, "isotope": "43Ca", "quadrupole_coupling_size_MHz": 0.483, "highest_NQR_line_MHz": 0.103}, "Sc": {"Vzz_1e21_V_per_m2": 3.68, "asymmetry": 0.0, "Vzz_axis": "along c", "isotope": "45Sc", "quadrupole_coupling_size_MHz": 19.6, "highest_NQR_line_MHz": 4.19}, "Ni1": {"Vzz_1e21_V_per_m2": -3.31, "asymmetry": 0.0, "isotope": "61Ni", "quadrupole_coupling_size_MHz": 13.0, "highest_NQR_line_MHz": 6.49}, "Ni2": {"Vzz_1e21_V_per_m2": 1.06, "asymmetry": 0.0, "isotope": "61Ni", "quadrupole_coupling_size_MHz": 4.15, "highest_NQR_line_MHz": 2.08}, "Ni3": {"Vzz_1e21_V_per_m2": -1.62, "asymmetry": 0.53, "isotope": "61Ni", "quadrupole_coupling_size_MHz": 6.36, "highest_NQR_line_MHz": 3.32}}}, "structure": {"cell": {"a": 4.849, "c": 24.235}, "sites": [["Ca", "6c", 0, 0, 0.14], ["Sc", "3a", 0, 0, 0], ["Ni", "3b", 0, 0, 0.5], ["Ni", "6c", 0, 0, 0.3328], ["Ni", "18h", 0.166, 0.834, 0.4127]], "relaxed_in": "r²SCAN", "starting_structure": "a calculated one from the Alexandria database"}, "ground_state": {"method": "r²SCAN", "program": "our DFT code", "energy_above_hull_meV_per_atom": 32, "magnetic_order": "ferromagnetic", "kind_of_order_is_decided_in_this_method": false}, "notes_on_the_results": {"notes": ["The gradient at Ni1, Ni2 and Ni3 is less sure than the known error says. In our repeats of gradients over 0.3 × 10²¹ V/m² that passed our other checks, our DFT code's and VASP's sizes differed by over a quarter at 17 of 48 sites of Ni and 12 of 44 of Ir, against 4% of all others.", "At Ca, Ni1, Ni2 and Ni3, a coarser mesh of k-points may change the gradient by up to a quarter, or by 0.04 × 10²¹ V/m² where it is small.", "The remaining notes are on the crystal's structure and ground state.", "The magnetic order is undecided, since the lowest states are too close to rank with confidence. DFT often gives a metal weak moments that the real one lacks, so this one's may not be real."]}, "run_times": {"this_property": ["Our DFT code, r²SCAN single point with electric field gradients, 2 runs (12 atoms, spin-polarised): 21 s (500 k-points) and 40 s (1,323 k-points) on 16 vCPUs (AMD EPYC)."]}}